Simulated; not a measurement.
{"formula": "MgCN2", "space_group": "I-42d", "property": "phonon spectrum", "method": {"name": "harmonic phonons by finite displacements in r²SCAN", "program": "The DFT code for the forces and phonopy 4.13 for the interpolation, with our own scripts for the force constants and sums", "known_error": "In our tests of r²SCAN on insulators without moments, the highest optical frequency at Γ, without any longitudinal shift, was typically 1.3% from the measured one (91 crystals) and the entropy at 298 K 1.2% (62), with nine in ten within about 6 and 4%, but one soft polar mode was 30% too low."}, "notes": ["The force constants are from frozen waves at 4 distinct wavevectors, on a superlattice that is at least 11 Å across.", "The LO–TO splitting is from Born charges and ε∞ found by perturbation theory with r²SCAN.", "The optical frequencies at Γ are without the shift of the longitudinal modes.", "The sums over the modes are given whether or not the crystal survives to each temperature, and leave out anharmonicity and thermal expansion.", "An instability between the calculated wavevectors could be missed, as could a weak one to a uniform strain.", "The Debye temperature is that of a Debye spectrum with the same mean frequency, and can lie far from the usual one, which rests on the sound waves.", "The dispersion's lines are in the reciprocal axes of the conventional cell, and run from Γ up to the wave that doubles the primitive cell. A point with * is interpolated, which is least sure for the lowest branches, and can make a real mode imaginary. At ζ = 0 the longitudinal modes have their shift for that direction.", "Wavevectors q are in the reciprocal axes of the conventional cell. After ≡ comes the shortest equivalent one.", "The remaining notes are on the crystal's structure and ground state.", "The gap in r²SCAN is typically 20 to 30% too narrow, by our tests."], "structure": {"cell": {"a": 8.897, "c": 5.576}, "sites": [["Mg", "8d", 0.0502, 0.25, 0.125], ["C", "8d", 0.5662, 0.25, 0.125], ["N", "16e", 0.0687, 0.6939, 0.4248]], "relaxed_in": "r²SCAN", "starting_structure": "a guess, made by putting other elements into another crystal's structure, and relaxing or resizing it with learned potentials"}, "values": {"has_imaginary_modes": false, "highest_frequency_cm-1": 2250, "optical_frequencies_at_gamma_cm-1": [83, 101, 101, 106, 108, 115, 176, 176, 188, 198, 206, 206, 236, 271, 288, 288, 375, 407, 412, 418, 418, 426, 434, 434, 444, 470, 474, 480, 480, 676, 681, 681, 692, 696, 703, 703, 710, 1349, 1351, 1351, 1353, 2100, 2118, 2121, 2121], "highest_longitudinal_frequency_at_gamma_cm-1": 2250, "frequencies_at_zone_boundary_cm-1": {"q = (1/2, 1/2, 0)": [63, 63, 74, 74, 112, 112, 125, 125, 156, 156, 171, 171, 203, 203, 232, 232, 287, 287, 321, 321, 404, 404, 411, 411, 446, 446, 462, 462, 474, 474, 487, 487, 679, 679, 690, 690, 702, 702, 714, 714, 1350, 1350, 1352, 1352, 2100, 2100, 2138, 2138], "q = (1/2, 0, 1/2)": [64, 78, 91, 92, 121, 135, 137, 145, 169, 174, 193, 194, 212, 213, 238, 249, 299, 313, 346, 352, 379, 393, 400, 407, 448, 451, 455, 458, 459, 466, 467, 479, 675, 680, 685, 691, 700, 704, 705, 708, 1351, 1351, 1352, 1353, 2095, 2131, 2148, 2221], "q = (0, 0, 1) ≡ (1, 0, 0)": [76, 76, 89, 89, 110, 110, 127, 127, 176, 176, 200, 200, 210, 210, 244, 244, 252, 252, 306, 306, 396, 396, 421, 421, 444, 444, 473, 473, 477, 477, 482, 482, 682, 682, 687, 687, 705, 705, 713, 713, 1350, 1350, 1351, 1351, 2086, 2086, 2149, 2149]}, "dispersion_cm-1": {"(ζ, 0, 0)": {"ζ = 0": [0, 0, 0, 83, 101, 101, 106, 108, 115, 176, 188, 189, 198, 206, 231, 236, 271, 288, 290, 375, 407, 412, 418, 421, 426, 434, 444, 470, 474, 478, 480, 497, 676, 681, 692, 692, 696, 703, 710, 718, 1349, 1351, 1351, 1353, 2100, 2118, 2121, 2139], "ζ = 1/2*": [43, 53, 92, 97, 98, 109, 118, 130, 143, 150, 179, 200, 209, 214, 219, 236, 239, 294, 314, 346, 395, 406, 414, 418, 439, 439, 458, 471, 474, 479, 481, 490, 678, 681, 689, 690, 701, 704, 711, 716, 1349, 1351, 1351, 1352, 2093, 2100, 2138, 2145], "ζ = 1": [76, 76, 89, 89, 110, 110, 127, 127, 176, 176, 200, 200, 210, 210, 244, 244, 252, 252, 306, 306, 396, 396, 421, 421, 444, 444, 473, 473, 477, 477, 482, 482, 682, 682, 687, 687, 705, 705, 713, 713, 1350, 1350, 1351, 1351, 2086, 2086, 2149, 2149]}, "(ζ, ζ, 0)": {"ζ = 0": [0, 0, 0, 83, 101, 101, 106, 108, 115, 176, 188, 189, 198, 206, 231, 236, 271, 288, 290, 375, 407, 412, 418, 421, 426, 434, 444, 470, 474, 478, 480, 497, 676, 681, 692, 692, 696, 703, 710, 718, 1349, 1351, 1351, 1353, 2100, 2118, 2121, 2139], "ζ = 1/4*": [34, 37, 70, 85, 95, 109, 115, 123, 134, 153, 181, 187, 207, 213, 214, 247, 252, 299, 308, 356, 402, 407, 410, 418, 440, 444, 446, 470, 474, 476, 482, 493, 677, 681, 690, 691, 699, 703, 711, 716, 1349, 1350, 1351, 1353, 2098, 2111, 2129, 2141], "ζ = 1/2": [63, 63, 74, 74, 112, 112, 125, 125, 156, 156, 171, 171, 203, 203, 232, 232, 287, 287, 321, 321, 404, 404, 411, 411, 446, 446, 462, 462, 474, 474, 487, 487, 679, 679, 690, 690, 702, 702, 714, 714, 1350, 1350, 1352, 1352, 2100, 2100, 2138, 2138]}, "(0, 0, ζ)": {"ζ = 0": [0, 0, 0, 83, 101, 101, 106, 110, 115, 176, 176, 188, 198, 206, 206, 236, 271, 288, 288, 375, 407, 418, 418, 426, 434, 434, 440, 444, 474, 480, 480, 546, 681, 681, 682, 692, 696, 703, 703, 710, 1349, 1351, 1351, 1353, 2100, 2121, 2121, 2250], "ζ = 1/2*": [94, 98, 98, 100, 127, 127, 135, 137, 146, 165, 165, 211, 211, 213, 236, 255, 301, 342, 342, 351, 378, 378, 389, 415, 450, 454, 454, 459, 463, 463, 464, 479, 678, 680, 680, 693, 700, 705, 705, 707, 1351, 1351, 1352, 1353, 2099, 2132, 2132, 2235], "ζ = 1": [76, 76, 89, 89, 110, 110, 127, 127, 176, 176, 200, 200, 210, 210, 244, 244, 252, 252, 306, 306, 396, 396, 421, 421, 444, 444, 473, 473, 477, 477, 482, 482, 682, 682, 687, 687, 705, 705, 713, 713, 1350, 1350, 1351, 1351, 2086, 2086, 2149, 2149]}}, "density_of_states": {"bin_width_cm-1": 200, "percent_of_modes": [25, 20, 22, 17, 0, 0, 8, 0, 0, 0, 7, 1]}, "mean_frequency_cm-1": 593, "mean_frequency_by_element_cm-1": {"Mg": 313, "C": 874, "N": 594}, "debye_temperature_of_the_mean_frequency_K": 1139, "widest_gap_cm-1": 729, "branch_groups": [{"branches": 32, "range_cm-1": [0, 546], "kinetic_energy_percent": {"N": 48, "Mg": 37, "C": 15}}, {"branches": 8, "range_cm-1": [675, 718], "kinetic_energy_percent": {"C": 54, "N": 44}}, {"branches": 4, "range_cm-1": [1346, 1357], "kinetic_energy_percent": {"N": 100}}, {"branches": 4, "range_cm-1": [2086, 2250], "kinetic_energy_percent": {"C": 70, "N": 29}}], "zero_point_energy_meV_per_atom": 110.4, "vibrational_free_energy_meV_per_atom": {"50 K": 110, "100 K": 109, "200 K": 101, "298 K": 87, "600 K": 14, "1000 K": -132}, "vibrational_entropy_J_per_K_mol_atoms": {"50 K": 1.2, "100 K": 4.3, "200 K": 10.9, "298 K": 16.5, "600 K": 29.3, "1000 K": 40.4}, "isochoric_heat_capacity_J_per_K_mol_atoms": {"50 K": 2.7, "100 K": 6.6, "200 K": 12.4, "298 K": 15.9, "600 K": 20.4, "1000 K": 22.7}, "isochoric_specific_heat_at_298_K_J_per_g_K": 0.986, "mean_on_site_force_constant_N_per_m": {"Mg": 174, "C": 914, "N": 538}, "rms_displacement_along_one_axis_at_298_K_Å": {"Mg": 0.116, "C": 0.114, "N": 0.132}, "rms_displacement_along_one_axis_at_0_K_Å": {"Mg": 0.058, "C": 0.062, "N": 0.069}, "rms_displacement_by_axis_at_298_K_Å": {"Mg": {"c": 0.094, "perpendicular to c": 0.125}, "C": {"c": 0.093, "perpendicular to c": 0.124}, "N": {"c": 0.098, "perpendicular to c": 0.146}}}, "ground_state": {"method": "r²SCAN", "program": "dft", "energy_above_hull_meV_per_atom": 94, "magnetic_order": "none"}, "notes_on_the_results": {"notes": ["The zone's boundary is listed only where a wave doubles the cell. The softest mode there has 42% of its kinetic energy on Mg, 41% on N and 17% on C, and moves the atoms mostly perpendicular to c.", "The remaining notes are on the crystal's structure and ground state.", "The crystal lies 94 meV per atom above another structure of this formula, one from the Materials Project in space group R-3m."]}, "run_times": {"this_property": ["r²SCAN single point, 15 runs (16 atoms, 4×4×4 k-mesh): 11 to 25 s each on 4 vCPUs (Intel Xeon), summing to 4.0 min.", "r²SCAN single point, 43 runs (32 atoms, 32 k-points): 7 to 17 s each on 16 vCPUs (Intel Xeon), summing to 9.2 min.", "r²SCAN DFPT permittivity and Born charges with their ground state (16 atoms, 45 k-points, further k-points of its own for the field's response): 5 s on 16 vCPUs (Intel Xeon).", "phonopy, phonon spectrum and thermal properties from given force constants (16 atoms): 4 s on 4 vCPUs (AMD EPYC).", "phonopy, phonon density of states from given force constants (16 atoms): 2 s on 4 vCPUs (AMD EPYC).", "phonopy, phonon dispersion from given force constants (16 atoms): 1 s on 4 vCPUs (AMD EPYC).", "Together these used 2.8 vCPU-hours."]}}